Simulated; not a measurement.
{"film": "amorphous InGaZnO₄ of low density (4.75 g/cm³)", "defect": "an oxygen vacancy", "series": "Oxygen vacancies in amorphous InGaZnO₄ of low density (4.75 g/cm³), from site to site", "method": "Plane-wave PAW DFT in our DFT code, at the one k-point (¼, ¼, ¼) and at the film's own fixed lattice. r²SCAN found the structures, with the middle of a smooth cutoff at 330 eV in the searches and then at 540 eV. HSE06, DD-PBE0 and HISS are single points at those structures, at 510 eV. DD-PBE0 has 1/ε∞ = 0.337 of exact exchange, by the film's calculated ε∞, and HISS is a double range-separated hybrid. An even number of electrons was relaxed without spin, and then tested for a lower magnetic state in r²SCAN, but in the hybrids only at saddles with a narrow gap. \"HSE06, relaxed\" is no single point, but has each structure converged again in HSE06. At each charge DFT relaxed starting structures about the site, and for a full shell that stayed there a learned potential proposed more. The lowest form at the site was taken, which needn't be the lowest in the cell. Where hops were searched, it then settled, step by step, into any lower minimum that it reaches with its electrons kept, either over less than 0.2 eV or, if that minimum is no hop away, by a way no higher than its lowest hop. Values are for the settled form unless they say otherwise. A vacancy lies at that O site of the perfect film which is left over when all O are matched to those by the least movement, so it can move while trapped electrons stay on some of the same metals. An ionised one often settles at another site, and its main level then includes that move. Annealing, which wasn't done, would let an ionised one find lower sites and the glass close up further about it, and so raise its levels. A formation energy has the Fermi level at the conduction edge, counts O from ½O₂ and H from ½H₂ at rest, and has Kumagai and Oba's correction for a charge's images. A level (q/q′) is the Fermi level at which those charges tie. Levels are counted from the same method's conduction edge in the perfect cell, with its atoms at rest, so a negative one is in the gap and a positive one in the band. That edge is at Γ, from a 2×2×2 mesh. Electrons that spread over more than a quarter of the atoms are the band's, and give no value. Atoms' shares and charges, lengths and harmonic wavenumbers are r²SCAN's. A free energy adds the ideal gas and three modes for each atom that comes or goes, and no other change in the film's vibrations or edges. To see whether the glass itself had relaxed, each full shell's form was undone, with any missing O put back in the best of up to 25 holes. A form one hop away wasn't, and may include such a gain. It's the end of one of the lowest few hops, and others may end lower. In, Ga and Zn count as bonded to O within 2.65, 2.35 and 2.5 Å, and to H within 2.45, 2.2 and 2.25. A bond to O is broken or made if it passes that by 0.15 Å on both sides. Coordinates are in Å from the O, the vacant site, the H or the middle of two H.", "film's_making": "The film is modelled by 8 cubic, periodic and stoichiometric cells of 168 atoms, with no surface and no hydrogen of their own. A learned potential cooled each from a melt, at 10 K/ps from 1,900 to 700 K, in a swollen box that it then released, which left it less dense, with wider voids. r²SCAN relaxed the cells to zero pressure, though a cube keeps a shear stress of about 1 GPa, and aged them: it put a vacancy (neutral, and +2) or a proton at each O, or a hydride beside each metal atom, relaxed, undid that and relaxed again, and kept any form that was over 0.04 eV lower with no O–O or metal–metal bond. A wider search can still find lower ones. A sputtered or ALD film isn't made so, and its structure may differ.", "known_errors": "At 34 sites r²SCAN's search was repeated with twice the effort and another seed. Of their 60 forms, 49 kept their energy within 0.05 eV. Seven came out lower, by up to 0.4 eV (about 30% of r²SCAN's gap), and four higher, by up to 0.75. Forms in five compositions were relaxed again in cells eight times as large, in r²SCAN at the lower cutoff and with no new search. Some bare vacancies then gave their electrons to the band, and fell by 0.4 to 1.5 eV (30% of r²SCAN's gap or more), so the small cell can hold forms that a film wouldn't. They were all three neutral ones whose filled level lay within 0.3 eV of the conduction edge, three of 13 from there to 0.7, and seven of nine at +1 within 0.6, but none of 13 deeper forms. With electrons kept at the defect, 39 levels moved by 0.05 eV (root mean square; 4% of that gap), and 81 formation energies by 0.06, but 20 others, in which more than five atoms move over 0.5 Å, by 0.18 (15%). At the same structures, 16 r²SCAN levels differed in VASP by 0.04 eV, and 40 formation energies by 0.07 (root mean squares; 3 and 5% of the gap). From each method's conduction edge, 29 levels lay on average 0.57 eV higher in r²SCAN than in the RPA with G₀W₀'s edge, and 0.40 higher in HSE06 (19 and 14% of G₀W₀'s gap). DD-PBE0's and HISS's differed from the RPA's by 2 and 5% of it (root mean squares), though their gaps are 17% wider. Where the ionised vacancy barely stays at its site, how far it settles depends on the search. ", "lab_check": "We found no measured thermodynamic level or formation energy of this defect in an amorphous film, so those and their trends with composition are unchecked. In crystalline ZnO, each method makes the vacancy deep, with no stable +1 charge, as is observed. Its filled level's depth there was 32% (1.0 eV) less than its absorption peak's energy in HSE06, which misses our bar of 0.8 eV, and 9 to 11% less in DD-PBE0 and HISS. With no bar set, 53 neutral vacancies' filled levels in amorphous InGaZnO₄ were compared with the mean optical depths of states in two sorts of transistor, which were put down to vacancies only by comparison with DFT. On average HSE06's were 17 and 31% too shallow, DD-PBE0's 36 and 13% too deep, and HISS's within 15%. HSE06's gap of amorphous InGaZnO₄ is 21% under measured ones, and DD-PBE0's and HISS's are 8 to 9% over.", "cell": {"atoms": "In24 Ga24 Zn24 O96", "side_Å": 13.74, "film's_density_g/cm³": 4.75}, "site": "cell 7, site 149 (InGaZn), an O that was chosen at random, apart from its cell's others", "that_O_in_the_perfect_film": {"its_metals_(and_how_many_O_each_has)": "Ga at 1.86 Å (4 O), Zn at 1.96 Å (4 O), In at 2.02 Å (4 O)", "Bader_charge_e": -1.29, "electron's_potential_energy_over_the_mean_at_O_eV": -0.36}, "cell's_gap_eV": {"r²SCAN": 1.6, "HSE06": 2.69, "DD-PBE0": 4.22, "HISS": 3.55, "HSE06, relaxed": 2.76}, "calculated_static_permittivity_in_the_correction": 8.0, "charges": [{"charge": "+2", "starting_structures": "26, of which 4 went to another place or bonding", "film's_change": {"furthest_move": "In by 1.48 Å", "move_over_0.5_Å": "2 In, 1 Ga, 4 O and 1 Zn", "bonds_made": "2 In–O and 1 Ga–O"}, "atoms_within_3.5_Å_xyz": "Zn -0.46 -0.70 2.12; O 1.70 1.91 0.17; O -0.02 1.04 2.50; O 0.38 -0.40 -3.24; Ga 0.72 3.17 -0.58; In 0.57 -2.25 -2.34; O -2.35 -1.17 2.06", "formation_energy_eV": {"r²SCAN": 4.86, "HSE06": 5.38, "DD-PBE0": 6.82, "HISS": 6.52, "HSE06, relaxed": 5.42}, "of_which_the_images'_correction_in_r²SCAN_eV": 0.54, "a_lower_form_one_hop_away": {"hop": "the vacancy moves", "barrier_in_r²SCAN_eV": 0.77, "notes": ["This site's list of hops leaves it out, as its search keeps only one for each place and each highest saddle.", "As an exception, this one was undone too, in r²SCAN at the lower cutoff, which showed a gain of the film's own of 0.24 eV."]}}, {"charge": "+1", "starting_structures": "4, of which 1 gave electrons to the conduction band", "trapped_electrons": {"of_the_highest_filled_level": "In with 3 O has 31% (and gains 0.55 e), Zn with 3 O has 12% (and gains 0.15 e)", "closest_of_those_metals": "In–Zn at 3.10 Å, against 3.33 in the perfect film"}, "film's_change": {"furthest_move": "Ga by 0.89 Å", "move_over_0.5_Å": "1 Ga and 2 O"}, "trapped_electrons'_Kohn–Sham_level_eV": {"r²SCAN": -1.77, "HSE06": -2.5, "DD-PBE0": -3.91, "HISS": -3.18, "HSE06, relaxed": -2.41}, "formation_energy_eV": {"r²SCAN": 4.62, "HSE06": 4.84, "DD-PBE0": 5.64, "HISS": 5.58, "HSE06, relaxed": 4.85}, "of_which_the_images'_correction_in_r²SCAN_eV": 0.17}, {"charge": "0", "starting_structures": "26, of which 2 gave electrons to the conduction band", "trapped_electrons": {"of_the_highest_filled_level": "In with 3 O has 10% (and gains 0.78 e), Zn with 3 O has 5% (and gains 0.22 e), Ga with 3 O has 4% (and gains 0.33 e)", "closest_of_those_metals": "In–Zn at 2.79 Å, against 3.33 in the perfect film"}, "film's_change": {"furthest_move": "O by 0.72 Å", "move_over_0.5_Å": "1 O"}, "atoms_within_3.5_Å_xyz": "In -0.35 -1.13 -1.12; Ga 0.08 1.67 -0.36; Zn -0.47 -0.67 1.64; O 1.74 1.86 0.23; O 0.09 0.94 2.47; O 0.24 -0.58 -3.05; O 0.09 2.34 -2.07; O -1.09 2.93 0.26; O 0.03 -3.22 -0.63; O -2.37 -1.15 2.01; O 0.22 -2.31 2.55", "trapped_electrons'_Kohn–Sham_level_eV": {"r²SCAN": -1.62, "HSE06": -2.43, "DD-PBE0": -3.81, "HISS": -3.08, "HSE06, relaxed": -2.42}, "formation_energy_eV": {"r²SCAN": 3.38, "HSE06": 3.24, "DD-PBE0": 3.41, "HISS": 3.62, "HSE06, relaxed": 3.24}, "a_lower_form_one_hop_away": {"hop": "the vacancy moves", "barrier_in_r²SCAN_eV": 1.06, "formation_energy_eV": {"r²SCAN": 2.44, "HSE06": 2.22, "DD-PBE0": 2.37, "HISS": 2.59, "HSE06, relaxed": 2.21}}}], "level_(+2/0)_from_the_conduction_edge_eV": {"r²SCAN": -0.74, "HSE06": -1.07, "DD-PBE0": -1.71, "HISS": -1.45, "HSE06, relaxed": -1.09}, "that_level_with_the_lower_forms_one_hop_away_eV": {"r²SCAN": -0.15, "HSE06": -0.4, "DD-PBE0": -1.01, "HISS": -0.7, "HSE06, relaxed": -0.43}, "stable_charge_at_the_conduction_edge,_before_any_hop": {"r²SCAN": "0", "HSE06": "0", "DD-PBE0": "0", "HISS": "0", "HSE06, relaxed": "0"}, "those_methods_agree_on_it": true, "levels_with_every_charge_at_the_chosen_site_eV": {"(+2/+1)": {"r²SCAN": -0.24, "HSE06": -0.54, "DD-PBE0": -1.18, "HISS": -0.94, "HSE06, relaxed": -0.57}, "(+1/0)": {"r²SCAN": -1.24, "HSE06": -1.6, "DD-PBE0": -2.23, "HISS": -1.96, "HSE06, relaxed": -1.61}}, "correlation_energy_U_there,_the_second_electron's_level_less_the_first's_eV": {"r²SCAN": -1.0, "HSE06": -1.06, "DD-PBE0": -1.05, "HISS": -1.02, "HSE06, relaxed": -1.05}, "note_on_the_runs": "A run of rough relaxations has up to four, with the time of all and the steps of the longest.", "run_times": ["rough r²SCAN relaxations of a search, in our DFT code, 24 runs (167 to 168 atoms): 81 to 773 s each on 8 vCPUs (AMD EPYC).", "relaxations with a learned potential, and not DFT, 2 runs (167 atoms): 5 s each on one shared H100.", "r²SCAN relaxation and single point, in our DFT code, 4 runs (167 atoms): 260 to 635 s each on 8 vCPUs (AMD EPYC, Intel Xeon).", "single points in HSE06, DD-PBE0, HISS, with the search for lower states, in our DFT code, 4 runs (167 to 168 atoms): 39 to 148 s each on one H200.", "HSE06 relaxation and single point, in our DFT code, 4 runs (167 to 168 atoms): 23 to 57 s each on one H200.", "rough r²SCAN relaxations of a search, in our DFT code, 16 runs (167 to 168 atoms): 122 to 1,179 s each on 4 vCPUs (AMD EPYC).", "the molecule O₂ in each method, in our DFT code (2 atoms): 75 s on one H200.", "r²SCAN force constants by finite differences, in our DFT code (168 atoms): 323 s on 8 vCPUs (AMD EPYC).", "r²SCAN saddle search and single point, in our DFT code (167 atoms): 443 s on 8 vCPUs (Intel Xeon).", "single points in HSE06, DD-PBE0, HISS, with the search for lower states, in our DFT code (167 atoms): 42 s on one H100.", "HSE06 relaxation and single point, in our DFT code (167 atoms): 24 s on one H100.", "rough r²SCAN relaxations of a search, in our DFT code (168 atoms): 10 s on one H200.", "r²SCAN relaxation and single point, in our DFT code (168 atoms): 15 s on one H100.", "single points in r²SCAN, HSE06, DD-PBE0, HISS, with the search for lower states, in our DFT code (168 atoms): 132 s on one H200.", "single points in HSE06, with the search for lower states, in our DFT code (168 atoms): 40 s on one H200."]}